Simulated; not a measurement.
{"series": "Ta through openings in monolayer 1H-NbS₂", "what_changes": "the opening", "about": "These values are gathered from the members' own records, and the series may have further members that aren't given here. A pair of members is compared in the methods that have both. The methods disagree on it if two put it in opposite orders, each by more than any stated margin, and it's otherwise too close to tell if one is within that margin. Signs are counted likewise. A percentage is null where the mean size is within the margin. Agreement between methods doesn't show that they're right.", "quantities": [{"quantity": "the barrier for one neutral atom to pass through, from where it lands on the upper face (0 where it falls into the opening; a low one can hide a deep trap, as it leaves out the energy to get away), in eV", "methods_and_checks": ["Plane-wave PAW DFT in our DFT code, on a neutral, free-standing sheet. r²SCAN+rVV10 (in TaS₂ and NbS₂, rev-vdW-DF2) relaxed the minima and paths, which the learned potential PET-MAD-S 1.6 proposed, and the other functionals are single points at its structures. The barriers are unchecked, as we found no measured one for a metal's passage through a known opening. Against related measurements, mostly on supported sheets or bulk crystals, r²SCAN+rVV10 missed two of our marks. Taking a top under the free atom's energy plus 0.3 eV as passable, it gave 4 of 5 reported outcomes (3 of them inferred with DFT's help), but not the only one that was blocked, Au at bilayer silica. For K on graphene it gave a binding 46% (0.46 eV) stronger, and a height just over 7% lower, than those on graphite, against marks of 25% and 7%. It met our marks on 6 bond lengths in graphene's holes (1.2% off on average; 4 are EXAFS fits of N-doped carbon powders) and on adatoms' sites and magnetism (5 of 6 right, but not Co's site). The search can miss a lower path or minimum. A second one, with other random starts and twice the effort, moved 5 of 58 random cases' barriers by over 0.1 eV: one down by 0.4 eV (53%), and four up by 8 to 14%. Another learned potential led DFT to a barrier over 0.1 eV lower in 2 of 27 (by 4 to 5%), and to such a deeper minimum in 1 of 28 (by 7% of its binding). Cells about twice as large moved 10 barriers by 0.05 eV on average (1.5% of their mean, but 45% of the smallest), and their binding energies by up to 7%, though the cases that depend most on the k-mesh weren't among them. In 4 cases VASP, on the same structures, differed by up to 0.02 eV in the barrier (at most 8%) and up to 0.13 eV in the binding energy (29% of that one)."], "members": [{"member": "no defect", "rev-vdW-DF2": 2.15, "r²SCAN+rVV10": 2.29, "RPBE": 2.0}, {"member": "one S vacancy in the upper face", "note": "On the way from below the atom meets a trap, out of which it has to climb about 1.8 eV in rev-vdW-DF2, more than the barrier from that side.", "rev-vdW-DF2": 1.37, "RPBE": 1.44}]}, {"quantity": "the atom's binding energy in the deepest minimum that was found at the opening with the sheet's atoms in their places, from the free atom (positive where it binds), in eV", "methods_and_checks": ["Plane-wave PAW DFT in our DFT code, on a neutral, free-standing sheet. r²SCAN+rVV10 (in TaS₂ and NbS₂, rev-vdW-DF2) relaxed the minima and paths, which the learned potential PET-MAD-S 1.6 proposed, and the other functionals are single points at its structures. The barriers are unchecked, as we found no measured one for a metal's passage through a known opening. Against related measurements, mostly on supported sheets or bulk crystals, r²SCAN+rVV10 missed two of our marks. Taking a top under the free atom's energy plus 0.3 eV as passable, it gave 4 of 5 reported outcomes (3 of them inferred with DFT's help), but not the only one that was blocked, Au at bilayer silica. For K on graphene it gave a binding 46% (0.46 eV) stronger, and a height just over 7% lower, than those on graphite, against marks of 25% and 7%. It met our marks on 6 bond lengths in graphene's holes (1.2% off on average; 4 are EXAFS fits of N-doped carbon powders) and on adatoms' sites and magnetism (5 of 6 right, but not Co's site). The search can miss a lower path or minimum. A second one, with other random starts and twice the effort, moved 5 of 58 random cases' barriers by over 0.1 eV: one down by 0.4 eV (53%), and four up by 8 to 14%. Another learned potential led DFT to a barrier over 0.1 eV lower in 2 of 27 (by 4 to 5%), and to such a deeper minimum in 1 of 28 (by 7% of its binding). Cells about twice as large moved 10 barriers by 0.05 eV on average (1.5% of their mean, but 45% of the smallest), and their binding energies by up to 7%, though the cases that depend most on the k-mesh weren't among them. In 4 cases VASP, on the same structures, differed by up to 0.02 eV in the barrier (at most 8%) and up to 0.13 eV in the binding energy (29% of that one)."], "members": [{"member": "no defect", "rev-vdW-DF2": 7.92, "r²SCAN+rVV10": 7.43, "RPBE": 6.98}, {"member": "one S vacancy in the upper face", "note": "In its deepest minimum the guest has taken the site of one Nb, which it has pushed 2.1 Å away. That minimum still counts, as that atom keeps at least half of its bonds.", "rev-vdW-DF2": 7.43, "r²SCAN+rVV10": 7.32, "RPBE": 6.54}]}]}